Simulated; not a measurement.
{"formula": "Na3BiCl6", "space_group": "C2", "property": "refractive index and optical absorption", "method": {"name": "r²SCAN+rVV10 by independent particles, moved to HSE06's gap, without excitons, local fields, phonons or spin–orbit coupling", "program": "dft", "known_error": "In our tests on 54 crystals with direct gaps over 1.2 eV, it missed the refractive index measured below the gap by 3% on average, while Abbe numbers were about a quarter too high, and absorption near the edge was often only half the measured."}, "notes": ["If p, d or f levels of Bi form a band edge, spin–orbit coupling mixes them, which can shrink the spread between polarisations.", "The onsets share the error of HSE06's gap. In our tests on 56 compounds of Tl, Pb or Bi, HSE06 without spin–orbit coupling missed the measured gap by 0.5 eV on average, and was usually too wide.", "Coordinates of k are in the reciprocal axes of the conventional cell.", "The remaining notes are on the crystal's structure and ground state.", "Without spin–orbit coupling, the gap in r²SCAN+rVV10 of a compound of Pb, Bi or Po can be far wider than the real one, as it is in PbTe and Bi₂Te₃.", "With spin–orbit coupling a gap in r²SCAN+rVV10 is usually too narrow, so it needn't be nearer the real one than the gap without."], "caution": "Some of these results are doubtful; see the notes after them.", "values": {"refractive_index_at_long_wavelengths": 1.8, "electronic_permittivity": 3.22, "refractive_index_at_589_nm": 1.84, "refractive_index_at_589_nm_by_polarisation": {"nearly perpendicular to the ab plane": 1.82, "at 6° from a": 1.85, "along b": 1.85}, "birefringence_at_long_wavelengths": 0.029, "birefringence_at_589_nm": 0.032, "abbe_number": 24, "onset_of_direct_absorption_at_1_per_μm_eV": 4.99, "onset_above_band_gap_eV": 0.02, "onset_of_direct_absorption_at_10_per_μm_eV": 5.14, "direct_absorption_at_589_nm_per_μm": 0, "efficiency_of_an_ideal_solar_cell_0.5_μm_thick_by_direct_absorption_percent": 0.0}, "structure": {"cell": {"a": 6.966, "b": 11.982, "c": 6.775, "beta": 110.5}, "sites": [["Na", "2a", 0, 0, 0], ["Na", "2a", 0, 0.3293, 0], ["Na", "2b", 0, 0.8342, 0.5], ["Bi", "2a", 0, 0.6597, 0], ["Cl", "4c", 0.2336, 0.823, 0.2398], ["Cl", "4c", 0.2418, 0.6675, 0.7604], ["Cl", "4c", 0.2502, 0.4942, 0.2363]], "relaxed_in": "r²SCAN+rVV10", "starting_structure": "a guess, made by putting other elements into another crystal's structure, and relaxing or resizing it with learned potentials"}, "ground_state": {"method": "r²SCAN+rVV10", "program": "dft", "energy_above_hull_meV_per_atom": 8, "magnetic_order": "none"}, "notes_on_the_results": {"notes": ["Every transition is moved up by 0.55 eV, which makes the least direct gap 4.99 eV, as in HSE06. That is also its band gap, to within 0.02 eV.", "The transition across r²SCAN+rVV10's least direct gap, at the zone-boundary point k = (0, 0, 0.5), is allowed: its Kane energy 2|p|²/m is 1.37 eV, as a mean over polarisations.", "Some polarisation reaches 1 per μm at 4.99 eV, and at 5.23 eV all of them do, a spread of 0.24 eV. The first polarisation lies at 33° from c and the last along b, 90° apart.", "Up to 12 eV, the mean ε₂, smoothed by 0.1 eV, has peaks of 6.5 at 5.5 eV, 7.0 at 6.6 eV and 4.8 at 10.7 eV.", "Spin–orbit coupling, which is left out, narrows the least direct gap by 1.04 eV, and may move the onsets by as much."]}, "run_times": {"this_property": ["HSE06 single point with band energies (10 atoms, 3×3×3 k-mesh, bands at 7 k-points): 27 s on 16 vCPUs (Intel Xeon).", "r²SCAN+rVV10 single point with independent-particle optics (10 atoms, 4×4×4 k-mesh, 90 bands, k·p interpolation between the k-points): 74 s on 4 vCPUs (Intel Xeon).", "r²SCAN+rVV10 single point with independent-particle optics (10 atoms, 4×4×4 k-mesh, 1 k-point for the optics, 24 empty bands): 50 s on 4 vCPUs (Intel Xeon).", "Together these used 15 vCPU-minutes."]}}